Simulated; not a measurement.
{"formula": "Co4InO8", "space_group": "Cm", "property": "orbital make-up of the electronic states", "method": {"name": "r²SCAN+U (U = 2.3 eV on Co), with Löwdin's projections of the states", "program": "our DFT code", "known_error": "In our tests on eleven compounds of Cr to Ni, VASP's U, which acts on other orbitals than our DFT code's, gave the d states 1 to 9 points more of the valence edge, in one made the lowest empty state another band's, and moved the d states' centre up by up to 0.4 eV and the anion's p down by up to 0.6 in the five where those were compared, while another choice of orbitals often changes a share by 10 to 60% of itself."}, "notes": ["Our DFT code projects the states on free atoms' orbitals, made orthogonal by Löwdin's method, and our own script averages over energy, so counts and shares are approximate.", "A shell's centre is the mean energy of the middle 80% of its filled states, over all its element's atoms, and its marks are the means around their 10% and 90% points. Its count includes its share of the bonds, so a formally empty shell has one too.", "What a shell has below the lowest energy that is counted, as in the 2s bands of N, O and F, is left out, so its count can be short.", "Energies are from the valence-band top, and states are counted down to −12 eV, or −17 for In 5s. A shell may have gaps between its marks, so its centre is a mean and needn't be a level. Weight in a distant band can pull a mark far out, and the centre too.", "The U lowers the filled states of the shell that it acts on and raises the empty ones, so these figures depend on its size.", "The shares of the highest filled and the lowest empty state are means over any states that are degenerate with them. Those within 0.3 eV can differ, since a flatter band nearby can outweigh that state.", "The rest of the states lies in shells that aren't named, such as most elements' outer s, or in no orbital, as between the atoms. Most metals' empty p shells aren't projected on, so their neighbours' counts and shares take in part of that weight.", "These states are calculated without spin–orbit coupling, which would split In 5p.", "The remaining notes are on the crystal's structure and ground state.", "In our tests on oxides, the gap in r²SCAN with a U missed measured ones by 0.5 eV on average, and was about as often too wide as too narrow.", "r²SCAN+U can choose the wrong magnetic order, or give one to a crystal that really has none.", "With a U, an order of the d orbitals can distort a crystal far more than it really does."], "caution": "The crystal's structure or ground state is in some doubt; see the notes after the results.", "values": {"filled_shells": {"Co 3d": {"electrons_per_atom": 7.1, "centre_eV": -2.38, "lower_mark_eV": -5.5, "upper_mark_eV": -0.5}, "In 5s": {"electrons_per_atom": 0.5, "centre_eV": -5.49, "lower_mark_eV": -7.4, "upper_mark_eV": -1.6}, "In 5p": {"electrons_per_atom": 0.7, "centre_eV": -4.36, "lower_mark_eV": -6.4, "upper_mark_eV": -1.3}, "O 2p": {"electrons_per_atom": 4.9, "centre_eV": -3.41, "lower_mark_eV": -5.8, "upper_mark_eV": -0.7}}, "shares_within_0.3_eV_of_the_valence_band_top_percent": {"Co 3d": 50, "O 2p": 47, "the rest": 2}, "shares_within_0.3_eV_of_the_conduction_band_bottom_percent": {"O 2p": 45, "Co 3d": 45, "In 5p": 2, "In 5s": 2, "the rest": 5}, "shares_of_the_highest_filled_state_percent": {"Co 3d": 49, "O 2p": 48, "the rest": 2}, "shares_of_the_lowest_empty_state_percent": {"Co 3d": 48, "O 2p": 40, "In 5p": 3, "In 5s": 3, "the rest": 6}, "other_spins_edge_below_the_valence_band_top_eV": 0.01, "other_spins_edge_above_the_conduction_band_bottom_eV": 0.6, "top_and_bottom_have_opposite_spins": false}, "structure": {"cell": {"a": 9.99, "b": 5.781, "c": 5.764, "beta": 124.84}, "sites": [["Co", "2a", 0, 0, 0], ["Co", "2a", 0.0001, 0, 0.5153], ["Co", "4b", 0.2428, 0.2429, 0.0003], ["In", "2a", 0.6226, 0, 0.3848], ["O", "2a", 0.2255, 0, 0.7651], ["O", "2a", 0.228, 0, 0.2007], ["O", "2a", 0.7642, 0, 0.237], ["O", "2a", 0.7651, 0, 0.8079], ["O", "4b", 0.013, 0.2158, 0.7655], ["O", "4b", 0.4785, 0.284, 0.2362]], "relaxed_in": "r²SCAN+U (U = 2.3 eV on Co)", "starting_structure": "a calculated one, made by putting other elements into a structure from the Materials Project or the Crystallography Open Database and relaxing it with the learned potential PET-OMat"}, "ground_state": {"method": "r²SCAN+U", "program": "our DFT code", "energy_above_hull_meV_per_atom": 110, "magnetic_order": "ferromagnetic", "kind_of_order_is_decided_in_this_method": false}, "notes_on_the_results": {"notes": ["The remaining notes are on the crystal's structure and ground state.", "The crystal's structure is within 0.1 Å of space group F-43m.", "The crystal's relaxation began in space group F-43m with 13 atoms in the primitive cell, and didn't keep that symmetry.", "The magnetic order is undecided, since the lowest states are too close to rank with confidence.", "The gap depends on the order: in r²SCAN+U and on the same k-points, another state, with opposed spins and no net moment, has a gap that is 0.23 eV wider.", "The electrons with a U may settle in several states, and this is the lowest that a search found in this cell."]}, "run_times": {"this_property": ["Our DFT code, r²SCAN+U single point with density of states (13 atoms, 6×6×6 k-mesh, 12×12×12 k-mesh for the density of states, spin-polarised): 4.0 min on 16 vCPUs (Intel Xeon)."]}}